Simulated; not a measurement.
{"formula": "LaPdZn2Si", "space_group": "Imm2", "property": "relaxed structure and formation energy", "method": {"name": "r²SCAN", "program": "dft", "known_error": "On alloys and other crystals with few anions or none in our tests, it missed measured formation enthalpies by 0.05 eV per atom and volumes by 1.5% on average. Its competing phases and elements may have used any of our builds. Put on one zero, their energies agreed within 0.13 meV per atom in nine of ten, but about one magnetic run in fifty ended in another state."}, "notes": ["A learned potential took the relaxation's first steps, and DFT finished it. No distortion of lower symmetry was looked for, except any that an order of spins or orbitals brings, so the crystal may be unstable against one.", "The hull is built from a list of measured and predicted phases of these elements, in the same method. Most of those were relaxed by a learned potential and then loosely by DFT, which in a few left the potential's cell as it was.", "In our tests the cohesive energies of 22 transition metals missed by 0.4 eV per atom on average, and a compound carries its elements' errors in proportion.", "The states at the Fermi level are averaged over about 0.1 eV.", "A label such as Zn1 counts that element's sites, in the structure's order.", "Our list of phases has no other structure of this formula, so none was compared."], "structure": {"cell": {"a": 4.265, "b": 4.334, "c": 10.181}, "sites": [["La", "2a", 0, 0, 0], ["Pd", "2b", 0, 0.5, 0.263], ["Zn", "2a", 0, 0, 0.6193], ["Zn", "2b", 0, 0.5, 0.7514], ["Si", "2a", 0, 0, 0.3785]], "relaxed_in": "r²SCAN", "before_relaxation": {"source": "a calculated one from the Alexandria database", "space_group": "Imm2", "cell": {"a": 4.282, "b": 4.341, "c": 10.298}, "sites": [["La", "2a", 0, 0, 0], ["Pd", "2b", 0, 0.5, 0.2657], ["Zn", "2a", 0, 0, 0.6202], ["Zn", "2b", 0, 0.5, 0.754], ["Si", "2a", 0, 0, 0.3824]]}}, "values": {"formation_energy_eV_per_atom": -0.653, "energy_above_hull_meV_per_atom": 38, "cohesive_energy_eV_per_atom": 3.78, "band_gap_eV": 0.0, "states_at_fermi_level_per_eV_per_atom": 0.44, "unenhanced_sommerfeld_coefficient_mJ_per_K2_per_mol_of_atoms": 1.04, "density_g_per_cm3": 7.13, "volume_Å3_per_atom": 18.82, "magnetic_order": "none", "dimensions_of_bonding": 3, "is_polar": true, "nearest_neighbours_Å": {"Zn–Si": 2.45, "Pd–Si": 2.47, "La–Pd": 3.22}, "neighbours": {"La": "4 Pd (2 at 3.22 and 2 at 3.44 Å), 8 Zn (4 at 3.27 and 4 at 3.33 Å) and 4 Si at 3.28 Å [1 more Si at 3.85 Å]", "Pd": "2 Si at 2.47 Å, 6 Zn (2 at 2.59 and 4 at 3.04 Å) and 4 La (2 at 3.22 and 2 at 3.44 Å)", "Zn1": "1 Si at 2.45 Å, 2 Zn at 2.55 Å, 2 Pd at 2.59 Å and 4 La at 3.27 Å", "Zn2": "2 Si at 2.49 Å, 2 Zn at 2.55 Å, 4 Pd at 3.04 Å and 4 La at 3.33 Å", "Si": "3 Zn (1 at 2.45 and 2 at 2.49 Å), 2 Pd at 2.47 Å and 4 La at 3.28 Å [1 more La at 3.85 Å]"}, "lowest_mixture_of_other_formulas": [{"formula": "La2PdSi3", "space_group": "P6/mmm", "share_of_atoms": 0.4, "formation_energy_eV_per_atom": -0.984, "structure_is_by_analogy": true}, {"formula": "LaPd2Zn9", "space_group": "I4_1/amd", "share_of_atoms": 0.4, "formation_energy_eV_per_atom": -0.424, "structure_is_from": "Alexandria"}, {"formula": "LaPd2Zn3", "space_group": "P6/mmm", "share_of_atoms": 0.2, "formation_energy_eV_per_atom": -0.64, "structure_is_by_analogy": true}], "energy_above_that_mixture_meV_per_atom": 38}, "notes_on_the_results": {"notes": ["The formation energy is relative to double hcp La, fcc Pd (ferromagnetic in r²SCAN, unlike the real metal; the moments lower that metal by about 10 meV per Pd atom), hcp Zn and diamond Si.", "No lower state came from starting with parallel or opposed spins."]}, "run_times": {"relaxation_and_ground_state": ["The learned potential PET-MAD, first guess at the structure, which DFT may not use (5 atoms): 13 s on 4 vCPUs (AMD EPYC).", "r²SCAN single point, 9 runs: from 9 s (5 atoms, 320 k-points, light settings) to 30 s (10 atoms, 160 k-points, spin-polarised, light settings) on 4 vCPUs (AMD EPYC), summing to 2.2 min.", "r²SCAN single point, 3 runs (10 atoms, spin-polarised, light settings): from 14 s (256 k-points) to 21 s (216 k-points) on 16 vCPUs, summing to 54 s.", "r²SCAN relaxation (5 atoms, 392 k-points, 6 steps): 26 s on 4 vCPUs (AMD EPYC).", "r²SCAN relaxation (5 atoms, 960 k-points, 4 steps): 16 s on 16 vCPUs (AMD EPYC).", "r²SCAN single point with band energies (5 atoms, 480 k-points, bands at 363 k-points): 22 s on 4 vCPUs (AMD EPYC).", "Together these used 31 vCPU-minutes."]}}